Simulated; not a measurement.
{"material": "amorphous Si₀.₇Al₀.₃O₁.₅₉N₀.₁₈ on 4H-SiC", "family": "amorphous insulators on GaN and silicon carbide", "design": {"channel": "4H-SiC", "host": "Si", "guest": "Al", "share": 0.3, "nitrogen": 0.1}, "what": "one periodic stack of amorphous Si₀.₇Al₀.₃O₁.₅₉N₀.₁₈ and 4H-SiC(0001), with two interfaces", "formula": "Al12C120H24N8O74Si148", "method": "Quenched from the melt with the learned potential PET-MAD, and partly relaxed in r²SCAN with the channel's inner planes held. The barriers use this stack's line-up, HSE06 edges for the channel, and dielectric-dependent PBE0 edges for the vibrating glass. The channel is two mirrored halves, whose backs are capped with hydrogen and face each other across a gap.", "check_against_measurements": {"summary": "Barriers for holes were compared with 18 photoemission values from three groups, mostly of simple oxides on GaN. A change of insulator within one group's values was 0.63 eV off, against 1.03 eV for predicting no change, but among the metal oxides alone it was hardly better than predicting no change. Barriers for electrons failed the same check (1.6 eV off, no better than no change), and oxynitrides, the interface's own dipole and the other properties are unchecked.", "properties": {"barrier for holes": {"bar": "missed, with an error in a change of 0.63 eV, where 0.5 was allowed and predicting no change gives 1.03", "least_change_taken_as_resolved": "0.65 eV"}}, "failed": {"barrier for electrons": "an error in a change of 1.63 eV, against a bar of 0.50 and 1.60 for predicting no change"}}, "known_limit": "Against 12 measured cases on GaN and SiC, ten of this method's conduction edges were within about 0.8 eV, as often high as low. MgO's was about 3 eV too low, and that of an oxide of Al and Ti 1.5 eV too high. So a change in the barrier for electrons between insulators was no better than predicting none.", "caveats": ["By our own rule, a cell is partly crystallised if its cations' strongest Bragg peak is over half a perfect crystal's. Glassy ones have 0.15 to 0.4 of it, and some lie between.", "The hybrid's gaps of these glasses can miss those of real films by about 2 eV either way. Silica's is 9.9 eV against a measured 8.9 (Afanas'ev and Stesmans, 2000), and MgO's barriers on GaN are 2.3 eV for holes and 0.1 for electrons, against a measured 1.2 and 2.8 (Supardan and colleagues, 2019)."], "against_photoemission": "This very pair wasn't compared. In the check's SiO₂ on 4H-SiC, the insulator's conduction edge over the channel's valence edge is 0.13 eV above one group's measured value, and the barrier for holes is 0.88 eV above one group's measured value. Nitrogen moves the valence edge, and this design may miss by another amount.", "quench_ps": 13.8, "partly_crystallised": false, "strongest_bragg_peak_of_the_cations": 0.198, "barriers_ev": {"electrons": 3.088, "holes": 1.868}, "r2scan_gap_at_one_k_point_ev": 0.073, "largest_force_left_ev_angstrom": 0.093, "structure_from_learned_potential": {"lattice_angstrom": [[9.228, 5.328, 0.0], [-9.228, 5.328, 0.0], [0.0, 0.0, 46.821]], "sites_fractional": [["Si", 0.0015, 0.504, 0.5835], ["Si", 0.1668, 0.8304, 0.5853], ["Si", 0.9996, 0.9992, 0.5869], ["Si", 0.1666, 0.334, 0.5779], ["Si", 0.3281, 0.6672, 0.5852], ["Si", 0.3376, 0.1688, 0.5834], ["Si", 0.5017, 0.499, 0.5838], ["Si", 0.6633, 0.8305, 0.5868], ["Si", 0.5003, 0.0002, 0.5862], ["Si", 0.6662, 0.3355, 0.5845], ["Si", 0.8343, 0.6676, 0.5868], ["Si", 0.8339, 0.1692, 0.5871], ["C", 0.1667, 0.6675, 0.5699], ["C", 0.333, 0.9994, 0.5723], ["C", 0.1664, 0.166, 0.5723], ["C", 0.3343, 0.5019, 0.5722], ["C", 0.4979, 0.8322, 0.5726], ["C", 0.501, 0.3343, 0.5697], ["C", 0.6672, 0.6669, 0.5723], ["C", 0.8327, 0.0004, 0.5739], ["C", 0.6677, 0.1677, 0.5728], ["C", 0.8332, 0.5009, 0.5719], ["C", 0.0009, 0.8347, 0.5728], ["C", 0.9994, 0.3336, 0.5717], ["Si", 0.1669, 0.6675, 0.5307], ["Si", 0.3335, 0.9994, 0.5316], ["Si", 0.1662, 0.1657, 0.5308], ["Si", 0.334, 0.5011, 0.5307], ["Si", 0.4996, 0.8334, 0.5319], ["Si", 0.5009, 0.3336, 0.5305], ["Si", 0.6674, 0.667, 0.5318], ["Si", 0.8326, 0.9996, 0.5324], ["Si", 0.6667, 0.1664, 0.5319], ["Si", 0.833, 0.5007, 0.5315], ["Si", 0.9997, 0.8333, 0.5321], ["Si", 0.9991, 0.3331, 0.5307], ["C", 0.1667, 0.5, 0.5182], ["C", 0.3333, 0.8333, 0.5182], ["C", 0.1667, 1.0, 0.5182], ["C", 0.3333, 0.3333, 0.5182], ["C", 0.5, 0.6667, 0.5182], ["C", 0.5, 0.1667, 0.5182], ["C", 0.6667, 0.5, 0.5182], ["C", 0.8333, 0.8333, 0.5182], ["C", 0.6667, 1.0, 0.5182], ["C", 0.8333, 0.3333, 0.5182], ["C", 0.0, 0.6667, 0.5182], ["C", 0.0, 0.1667, 0.5182], ["Si", 0.1667, 0.5, 0.4777], ["Si", 0.3333, 0.8333, 0.4777], ["Si", 0.1667, 1.0, 0.4777], ["Si", 0.3333, 0.3333, 0.4777], ["Si", 0.5, 0.6667, 0.4777], ["Si", 0.5, 0.1667, 0.4777], ["Si", 0.6667, 0.5, 0.4777], ["Si", 0.8333, 0.8333, 0.4777], ["Si", 0.6667, 1.0, 0.4777], ["Si", 0.8333, 0.3333, 0.4777], ["Si", 0.0, 0.6667, 0.4777], ["Si", 0.0, 0.1667, 0.4777], ["C", 0.1667, 0.6667, 0.4643], ["C", 0.3333, 0.0, 0.4643], ["C", 0.1667, 0.1667, 0.4643], ["C", 0.3333, 0.5, 0.4643], ["C", 0.5, 0.8333, 0.4643], ["C", 0.5, 0.3333, 0.4643], ["C", 0.6667, 0.6667, 0.4643], ["C", 0.8333, 0.0, 0.4643], ["C", 0.6667, 0.1667, 0.4643], ["C", 0.8333, 0.5, 0.4643], ["C", 0.0, 0.8333, 0.4643], ["C", 0.0, 0.3333, 0.4643], ["Si", 0.1667, 0.6667, 0.424], ["Si", 0.3333, 0.0, 0.424], ["Si", 0.1667, 0.1667, 0.424], ["Si", 0.3333, 0.5, 0.424], ["Si", 0.5, 0.8333, 0.424], ["Si", 0.5, 0.3333, 0.424], ["Si", 0.6667, 0.6667, 0.424], ["Si", 0.8333, 0.0, 0.424], ["Si", 0.6667, 0.1667, 0.424], ["Si", 0.8333, 0.5, 0.424], ["Si", 0.0, 0.8333, 0.424], ["Si", 0.0, 0.3333, 0.424], ["C", 1.0, 0.5, 0.4106], ["C", 0.1667, 0.8333, 0.4106], ["C", 0.0, 0.0, 0.4106], ["C", 0.1667, 0.3333, 0.4106], ["C", 0.3333, 0.6667, 0.4106], ["C", 0.3333, 0.1667, 0.4106], ["C", 0.5, 0.5, 0.4106], ["C", 0.6667, 0.8333, 0.4106], ["C", 0.5, 1.0, 0.4106], ["C", 0.6667, 0.3333, 0.4106], ["C", 0.8333, 0.6667, 0.4106], ["C", 0.8333, 0.1667, 0.4106], ["Si", 1.0, 0.5, 0.3702], ["Si", 0.1667, 0.8333, 0.3702], ["Si", 0.0, 0.0, 0.3702], ["Si", 0.1667, 0.3333, 0.3702], ["Si", 0.3333, 0.6667, 0.3702], ["Si", 0.3333, 0.1667, 0.3702], ["Si", 0.5, 0.5, 0.3702], ["Si", 0.6667, 0.8333, 0.3702], ["Si", 0.5, 1.0, 0.3702], ["Si", 0.6667, 0.3333, 0.3702], ["Si", 0.8333, 0.6667, 0.3702], ["Si", 0.8333, 0.1667, 0.3702], ["C", 0.1667, 0.6667, 0.3567], ["C", 0.3333, 0.0, 0.3567], ["C", 0.1667, 0.1667, 0.3567], ["C", 0.3333, 0.5, 0.3567], ["C", 0.5, 0.8333, 0.3567], ["C", 0.5, 0.3333, 0.3567], ["C", 0.6667, 0.6667, 0.3567], ["C", 0.8333, 0.0, 0.3567], ["C", 0.6667, 0.1667, 0.3567], ["C", 0.8333, 0.5, 0.3567], ["C", 0.0, 0.8333, 0.3567], ["C", 0.0, 0.3333, 0.3567], ["H", 0.1667, 0.6667, 0.3339], ["H", 0.3333, 0.0, 0.3339], ["H", 0.1667, 0.1667, 0.3339], ["H", 0.3333, 0.5, 0.3339], ["H", 0.5, 0.8333, 0.3339], ["H", 0.5, 0.3333, 0.3339], ["H", 0.6667, 0.6667, 0.3339], ["H", 0.8333, 0.0, 0.3339], ["H", 0.6667, 0.1667, 0.3339], ["H", 0.8333, 0.5, 0.3339], ["H", 0.0, 0.8333, 0.3339], ["H", 0.0, 0.3333, 0.3339], ["Si", 0.0087, 0.5097, 0.9991], ["Si", 0.1696, 0.8349, 0.9995], ["Si", 0.9984, 0.9988, 0.9981], ["Si", 0.1635, 0.333, 0.9992], ["Si", 0.3353, 0.6705, 0.0008], ["Si", 0.3319, 0.1735, 0.9992], ["Si", 0.5023, 0.499, 0.9996], ["Si", 0.664, 0.8382, 0.0003], ["Si", 0.508, 0.0133, 0.9985], ["Si", 0.67, 0.3384, 0.0022], ["Si", 0.83, 0.672, 0.9995], ["Si", 0.8358, 0.1722, 0.0014], ["C", 0.1703, 0.6715, 0.0146], ["C", 0.3358, 0.0061, 0.0111], ["C", 0.1636, 0.1661, 0.0128], ["C", 0.3349, 0.5007, 0.0122], ["C", 0.5003, 0.8411, 0.0129], ["C", 0.5002, 0.3345, 0.014], ["C", 0.6641, 0.6698, 0.0133], ["C", 0.8345, 0.0025, 0.0127], ["C", 0.6697, 0.1716, 0.0151], ["C", 0.838, 0.5079, 0.0124], ["C", 0.0009, 0.8346, 0.0121], ["C", 0.0018, 0.3397, 0.0132], ["Si", 0.167, 0.6673, 0.0542], ["Si", 0.334, 0.0012, 0.053], ["Si", 0.1658, 0.1661, 0.0534], ["Si", 0.3336, 0.4999, 0.0533], ["Si", 0.5, 0.8352, 0.0536], ["Si", 0.4995, 0.3332, 0.0541], ["Si", 0.6658, 0.667, 0.0538], ["Si", 0.8339, 0.0004, 0.0536], ["Si", 0.6668, 0.1669, 0.0545], ["Si", 0.8348, 0.5019, 0.0535], ["Si", 0.0002, 0.8335, 0.0533], ["Si", 0.0005, 0.3349, 0.0537], ["C", 0.1667, 0.5, 0.0671], ["C", 0.3333, 0.8333, 0.0671], ["C", 0.1667, 1.0, 0.0671], ["C", 0.3333, 0.3333, 0.0671], ["C", 0.5, 0.6667, 0.0671], ["C", 0.5, 0.1667, 0.0671], ["C", 0.6667, 0.5, 0.0671], ["C", 0.8333, 0.8333, 0.0671], ["C", 0.6667, 1.0, 0.0671], ["C", 0.8333, 0.3333, 0.0671], ["C", 0.0, 0.6667, 0.0671], ["C", 0.0, 0.1667, 0.0671], ["Si", 0.1667, 0.5, 0.1076], ["Si", 0.3333, 0.8333, 0.1076], ["Si", 0.1667, 1.0, 0.1076], ["Si", 0.3333, 0.3333, 0.1076], ["Si", 0.5, 0.6667, 0.1076], ["Si", 0.5, 0.1667, 0.1076], ["Si", 0.6667, 0.5, 0.1076], ["Si", 0.8333, 0.8333, 0.1076], ["Si", 0.6667, 1.0, 0.1076], ["Si", 0.8333, 0.3333, 0.1076], ["Si", 0.0, 0.6667, 0.1076], ["Si", 0.0, 0.1667, 0.1076], ["C", 0.1667, 0.6667, 0.121], ["C", 0.3333, 0.0, 0.121], ["C", 0.1667, 0.1667, 0.121], ["C", 0.3333, 0.5, 0.121], ["C", 0.5, 0.8333, 0.121], ["C", 0.5, 0.3333, 0.121], ["C", 0.6667, 0.6667, 0.121], ["C", 0.8333, 0.0, 0.121], ["C", 0.6667, 0.1667, 0.121], ["C", 0.8333, 0.5, 0.121], ["C", 0.0, 0.8333, 0.121], ["C", 0.0, 0.3333, 0.121], ["Si", 0.1667, 0.6667, 0.1613], ["Si", 0.3333, 0.0, 0.1613], ["Si", 0.1667, 0.1667, 0.1613], ["Si", 0.3333, 0.5, 0.1613], ["Si", 0.5, 0.8333, 0.1613], ["Si", 0.5, 0.3333, 0.1613], ["Si", 0.6667, 0.6667, 0.1613], ["Si", 0.8333, 0.0, 0.1613], ["Si", 0.6667, 0.1667, 0.1613], ["Si", 0.8333, 0.5, 0.1613], ["Si", 0.0, 0.8333, 0.1613], ["Si", 0.0, 0.3333, 0.1613], ["C", 1.0, 0.5, 0.1747], ["C", 0.1667, 0.8333, 0.1747], ["C", 0.0, 0.0, 0.1747], ["C", 0.1667, 0.3333, 0.1747], ["C", 0.3333, 0.6667, 0.1747], ["C", 0.3333, 0.1667, 0.1747], ["C", 0.5, 0.5, 0.1747], ["C", 0.6667, 0.8333, 0.1747], ["C", 0.5, 1.0, 0.1747], ["C", 0.6667, 0.3333, 0.1747], ["C", 0.8333, 0.6667, 0.1747], ["C", 0.8333, 0.1667, 0.1747], ["Si", 1.0, 0.5, 0.2151], ["Si", 0.1667, 0.8333, 0.2151], ["Si", 0.0, 0.0, 0.2151], ["Si", 0.1667, 0.3333, 0.2151], ["Si", 0.3333, 0.6667, 0.2151], ["Si", 0.3333, 0.1667, 0.2151], ["Si", 0.5, 0.5, 0.2151], ["Si", 0.6667, 0.8333, 0.2151], ["Si", 0.5, 1.0, 0.2151], ["Si", 0.6667, 0.3333, 0.2151], ["Si", 0.8333, 0.6667, 0.2151], ["Si", 0.8333, 0.1667, 0.2151], ["C", 0.1667, 0.6667, 0.2286], ["C", 0.3333, 0.0, 0.2286], ["C", 0.1667, 0.1667, 0.2286], ["C", 0.3333, 0.5, 0.2286], ["C", 0.5, 0.8333, 0.2286], ["C", 0.5, 0.3333, 0.2286], ["C", 0.6667, 0.6667, 0.2286], ["C", 0.8333, 0.0, 0.2286], ["C", 0.6667, 0.1667, 0.2286], ["C", 0.8333, 0.5, 0.2286], ["C", 0.0, 0.8333, 0.2286], ["C", 0.0, 0.3333, 0.2286], ["H", 0.1667, 0.6667, 0.2514], ["H", 0.3333, 0.0, 0.2514], ["H", 0.1667, 0.1667, 0.2514], ["H", 0.3333, 0.5, 0.2514], ["H", 0.5, 0.8333, 0.2514], ["H", 0.5, 0.3333, 0.2514], ["H", 0.6667, 0.6667, 0.2514], ["H", 0.8333, 0.0, 0.2514], ["H", 0.6667, 0.1667, 0.2514], ["H", 0.8333, 0.5, 0.2514], ["H", 0.0, 0.8333, 0.2514], ["H", 0.0, 0.3333, 0.2514], ["O", 0.5674, 0.24, 0.8678], ["O", 0.8353, 0.5843, 0.6847], ["O", 0.0073, 0.5336, 0.7243], ["Si", 0.4335, 0.9253, 0.8013], ["Al", 0.4347, 0.5503, 0.8946], ["Si", 0.3668, 0.6797, 0.7663], ["O", 0.9451, 0.8689, 0.6709], ["N", 0.3336, 0.2324, 0.7607], ["Si", 0.2269, 0.3402, 0.762], ["O", 0.0179, 0.517, 0.6177], ["O", 0.7549, 0.2648, 0.9216], ["O", 0.3746, 0.9122, 0.8753], ["Al", 0.9686, 0.5209, 0.6881], ["Al", 0.721, 0.8595, 0.749], ["N", 0.8703, 0.9138, 0.7737], ["O", 0.325, 0.6754, 0.9659], ["O", 0.8518, 0.197, 0.6211], ["Si", 0.8069, 0.603, 0.8352], ["O", 0.2943, 0.5048, 0.7694], ["O", 0.3283, 0.1952, 0.9641], ["O", 0.5816, 0.6743, 0.9228], ["O", 0.3205, 0.4019, 0.9214], ["O", 0.4019, 0.0305, 0.6693], ["N", 0.5182, 0.4798, 0.9627], ["Si", 0.4905, 0.2813, 0.7384], ["O", 0.1922, 0.1084, 0.6666], ["O", 0.2442, 0.7186, 0.918], ["Al", 0.3086, 0.1429, 0.8023], ["Al", 0.9905, 0.8354, 0.7873], ["Al", 0.9724, 0.8441, 0.711], ["O", 0.9068, 0.351, 0.6715], ["O", 0.6529, 0.82, 0.621], ["O", 0.0672, 0.0234, 0.7224], ["Si", 0.6638, 0.5978, 0.9435], ["O", 0.0426, 0.5377, 0.9642], ["O", 0.824, 0.1787, 0.9665], ["Si", 0.4979, 0.3368, 0.6313], ["Si", 0.1553, 0.6548, 0.6341], ["Al", 0.3926, 0.0546, 0.856], ["N", 0.4701, 0.4402, 0.8703], ["O", 0.6797, 0.3334, 0.9673], ["O", 0.8389, 0.6711, 0.621], ["Si", 0.7358, 0.0783, 0.8153], ["Si", 0.8837, 0.6587, 0.9021], ["Al", 0.1255, 0.2935, 0.9288], ["O", 0.6493, 0.8366, 0.9656], ["O", 0.4678, 0.9646, 0.7679], ["O", 0.472, 0.8259, 0.6638], ["O", 0.0789, 0.2341, 0.7781], ["O", 0.3441, 0.7417, 0.8005], ["N", 0.4071, 0.6847, 0.8752], ["O", 0.9451, 0.1206, 0.6647], ["O", 0.4198, 0.3165, 0.8167], ["Si", 0.3524, 0.1454, 0.6757], ["Si", 0.6401, 0.8478, 0.9314], ["O", 0.5331, 0.7412, 0.7581], ["O", 0.4751, 0.2857, 0.9173], ["Si", 0.3849, 0.8016, 0.8965], ["O", 0.4903, 0.4761, 0.6187], ["O", 0.5305, 0.8895, 0.9171], ["O", 0.3579, 0.1733, 0.7112], ["O", 0.6995, 0.0133, 0.7372], ["Si", 0.1068, 0.6966, 0.7368], ["Si", 0.7318, 0.3087, 0.8535], ["O", 0.0173, 0.0112, 0.6214], ["Si", 0.9641, 0.9663, 0.9287], ["Si", 0.2132, 0.1602, 0.7299], ["Si", 0.8493, 0.1991, 0.6568], ["Al", 0.8118, 0.6878, 0.6569], ["O", 0.3569, 0.1915, 0.6179], ["O", 0.7218, 0.1489, 0.7856], ["O", 0.2018, 0.3067, 0.7273], ["O", 0.1076, 0.7987, 0.7105], ["O", 0.5902, 0.2083, 0.7427], ["O", 0.8666, 0.3761, 0.8744], ["Si", 0.4477, 0.2831, 0.8828], ["Si", 0.9079, 0.3954, 0.9075], ["O", 0.8601, 0.6538, 0.8682], ["O", 0.1759, 0.8184, 0.9644], ["O", 0.8035, 0.6767, 0.9646], ["O", 0.6445, 0.3424, 0.6194], ["O", 0.4029, 0.5524, 0.8232], ["O", 0.9841, 0.9771, 0.9636], ["Si", 0.0235, 0.0303, 0.6562], ["O", 0.4739, 0.3069, 0.6649], ["O", 0.2997, 0.6512, 0.6199], ["O", 0.7646, 0.4325, 0.8307], ["O", 0.0804, 0.1217, 0.917], ["O", 0.6795, 0.0959, 0.6647], ["O", 0.3071, 0.139, 0.8718], ["O", 0.7181, 0.1634, 0.8413], ["O", 0.1516, 0.3209, 0.9653], ["Si", 0.9868, 0.0653, 0.7923], ["O", 0.5757, 0.4406, 0.7261], ["O", 0.2643, 0.7105, 0.7457], ["O", 0.1233, 0.6346, 0.6666], ["O", 0.9592, 0.5672, 0.9129], ["O", 0.0467, 0.7516, 0.7626], ["Al", 0.5658, 0.7424, 0.6533], ["O", 0.6526, 0.5916, 0.8281], ["Si", 0.6951, 0.2024, 0.953], ["Si", 0.5151, 0.987, 0.6552], ["Al", 0.6824, 0.591, 0.7044], ["O", 0.9272, 0.7095, 0.8144], ["O", 0.8031, 0.9423, 0.9203], ["Si", 0.4833, 0.4674, 0.8337], ["O", 0.1705, 0.8054, 0.6198], ["O", 0.5024, 0.0033, 0.6206], ["O", 0.9633, 0.8241, 0.9146], ["O", 0.7845, 0.7617, 0.723], ["O", 0.5749, 0.9169, 0.8185], ["O", 0.7215, 0.5553, 0.9158], ["O", 0.5441, 0.0538, 0.9635], ["Al", 0.4296, 0.7123, 0.8358], ["Si", 0.4022, 0.3323, 0.9424], ["N", 0.1161, 0.0253, 0.8006], ["Si", 0.6284, 0.0857, 0.7561], ["Si", 0.1894, 0.6832, 0.9507], ["O", 0.8868, 0.083, 0.8177], ["N", 0.6337, 0.6442, 0.6707], ["O", 0.0425, 0.3751, 0.9131], ["N", 0.3856, 0.0311, 0.8176]]}, "structure_after_r2scan": {"lattice_angstrom": [[9.228, 5.328, 0.0], [-9.228, 5.328, 0.0], [0.0, 0.0, 46.821]], "sites_fractional": [["Si", 0.0012, 0.5019, 0.5839], ["Si", 0.1667, 0.8289, 0.5856], ["Si", 0.0003, 0.9976, 0.5869], ["Si", 0.1665, 0.3328, 0.5796], ["Si", 0.3287, 0.6659, 0.5853], ["Si", 0.3371, 0.1671, 0.5837], ["Si", 0.5011, 0.498, 0.584], ["Si", 0.664, 0.8289, 0.5871], ["Si", 0.5014, 0.9985, 0.5864], ["Si", 0.6665, 0.3343, 0.5846], ["Si", 0.8346, 0.6661, 0.5869], ["Si", 0.835, 0.1681, 0.5873], ["C", 0.1666, 0.6661, 0.5701], ["C", 0.3336, 0.9981, 0.5726], ["C", 0.1664, 0.1641, 0.5722], ["C", 0.335, 0.5016, 0.572], ["C", 0.4989, 0.8312, 0.5727], ["C", 0.5008, 0.3331, 0.5699], ["C", 0.6675, 0.6656, 0.5724], ["C", 0.8332, 0.9992, 0.574], ["C", 0.6681, 0.1666, 0.573], ["C", 0.8333, 0.4996, 0.572], ["C", 0.0011, 0.8332, 0.5728], ["C", 0.9987, 0.3325, 0.5717], ["Si", 0.1668, 0.6672, 0.5309], ["Si", 0.3335, 0.9992, 0.5319], ["Si", 0.1662, 0.1659, 0.5311], ["Si", 0.3337, 0.5007, 0.531], ["Si", 0.4996, 0.833, 0.5321], ["Si", 0.5008, 0.3335, 0.5307], ["Si", 0.6672, 0.6666, 0.532], ["Si", 0.8327, 0.9993, 0.5327], ["Si", 0.6669, 0.1663, 0.5321], ["Si", 0.8332, 0.5003, 0.5317], ["Si", 0.9998, 0.833, 0.5322], ["Si", 0.9994, 0.3329, 0.531], ["C", 0.1667, 0.5, 0.5182], ["C", 0.3333, 0.8333, 0.5182], ["C", 0.1667, 1.0, 0.5182], ["C", 0.3333, 0.3333, 0.5182], ["C", 0.5, 0.6667, 0.5182], ["C", 0.5, 0.1667, 0.5182], ["C", 0.6667, 0.5, 0.5182], ["C", 0.8333, 0.8333, 0.5182], ["C", 0.6667, 1.0, 0.5182], ["C", 0.8333, 0.3333, 0.5182], ["C", 0.0, 0.6667, 0.5182], ["C", 0.0, 0.1667, 0.5182], ["Si", 0.1667, 0.5, 0.4777], ["Si", 0.3333, 0.8333, 0.4777], ["Si", 0.1667, 1.0, 0.4777], ["Si", 0.3333, 0.3333, 0.4777], ["Si", 0.5, 0.6667, 0.4777], ["Si", 0.5, 0.1667, 0.4777], ["Si", 0.6667, 0.5, 0.4777], ["Si", 0.8333, 0.8333, 0.4777], ["Si", 0.6667, 1.0, 0.4777], ["Si", 0.8333, 0.3333, 0.4777], ["Si", 0.0, 0.6667, 0.4777], ["Si", 0.0, 0.1667, 0.4777], ["C", 0.1667, 0.6667, 0.4643], ["C", 0.3333, 0.0, 0.4643], ["C", 0.1667, 0.1667, 0.4643], ["C", 0.3333, 0.5, 0.4643], ["C", 0.5, 0.8333, 0.4643], ["C", 0.5, 0.3333, 0.4643], ["C", 0.6667, 0.6667, 0.4643], ["C", 0.8333, 0.0, 0.4643], ["C", 0.6667, 0.1667, 0.4643], ["C", 0.8333, 0.5, 0.4643], ["C", 0.0, 0.8333, 0.4643], ["C", 0.0, 0.3333, 0.4643], ["Si", 0.1667, 0.6667, 0.424], ["Si", 0.3333, 0.0, 0.424], ["Si", 0.1667, 0.1667, 0.424], ["Si", 0.3333, 0.5, 0.424], ["Si", 0.5, 0.8333, 0.424], ["Si", 0.5, 0.3333, 0.424], ["Si", 0.6667, 0.6667, 0.424], ["Si", 0.8333, 0.0, 0.424], ["Si", 0.6667, 0.1667, 0.424], ["Si", 0.8333, 0.5, 0.424], ["Si", 0.0, 0.8333, 0.424], ["Si", 0.0, 0.3333, 0.424], ["C", 1.0, 0.5, 0.4106], ["C", 0.1667, 0.8333, 0.4106], ["C", 0.0, 0.0, 0.4106], ["C", 0.1667, 0.3333, 0.4106], ["C", 0.3333, 0.6667, 0.4106], ["C", 0.3333, 0.1667, 0.4106], ["C", 0.5, 0.5, 0.4106], ["C", 0.6667, 0.8333, 0.4106], ["C", 0.5, 1.0, 0.4106], ["C", 0.6667, 0.3333, 0.4106], ["C", 0.8333, 0.6667, 0.4106], ["C", 0.8333, 0.1667, 0.4106], ["Si", 1.0, 0.5, 0.3702], ["Si", 0.1667, 0.8333, 0.3702], ["Si", 0.0, 0.0, 0.3702], ["Si", 0.1667, 0.3333, 0.3702], ["Si", 0.3333, 0.6667, 0.3702], ["Si", 0.3333, 0.1667, 0.3702], ["Si", 0.5, 0.5, 0.3702], ["Si", 0.6667, 0.8333, 0.3702], ["Si", 0.5, 1.0, 0.3702], ["Si", 0.6667, 0.3333, 0.3702], ["Si", 0.8333, 0.6667, 0.3702], ["Si", 0.8333, 0.1667, 0.3702], ["C", 0.1667, 0.6667, 0.3567], ["C", 0.3333, 0.0, 0.3567], ["C", 0.1667, 0.1667, 0.3567], ["C", 0.3333, 0.5, 0.3567], ["C", 0.5, 0.8333, 0.3567], ["C", 0.5, 0.3333, 0.3567], ["C", 0.6667, 0.6667, 0.3567], ["C", 0.8333, 0.0, 0.3567], ["C", 0.6667, 0.1667, 0.3567], ["C", 0.8333, 0.5, 0.3567], ["C", 0.0, 0.8333, 0.3567], ["C", 0.0, 0.3333, 0.3567], ["H", 0.1667, 0.6667, 0.3339], ["H", 0.3333, 0.0, 0.3339], ["H", 0.1667, 0.1667, 0.3339], ["H", 0.3333, 0.5, 0.3339], ["H", 0.5, 0.8333, 0.3339], ["H", 0.5, 0.3333, 0.3339], ["H", 0.6667, 0.6667, 0.3339], ["H", 0.8333, 0.0, 0.3339], ["H", 0.6667, 0.1667, 0.3339], ["H", 0.8333, 0.5, 0.3339], ["H", 0.0, 0.8333, 0.3339], ["H", 0.0, 0.3333, 0.3339], ["Si", 0.0061, 0.5066, 0.9994], ["Si", 0.168, 0.8321, 0.9997], ["Si", 0.9963, 0.9957, 0.9983], ["Si", 0.1614, 0.3299, 0.9993], ["Si", 0.3332, 0.6674, 0.0009], ["Si", 0.3296, 0.1689, 0.0001], ["Si", 0.4999, 0.4943, 1.0], ["Si", 0.6615, 0.8339, 0.0003], ["Si", 0.5066, 0.0097, 0.9986], ["Si", 0.6683, 0.3346, 0.0023], ["Si", 0.8282, 0.6687, 1.0], ["Si", 0.8342, 0.1694, 0.0014], ["C", 0.1684, 0.6686, 0.0148], ["C", 0.3344, 0.0027, 0.0115], ["C", 0.1617, 0.1634, 0.0131], ["C", 0.3331, 0.4981, 0.0123], ["C", 0.4987, 0.8379, 0.013], ["C", 0.4988, 0.3307, 0.0144], ["C", 0.6622, 0.6667, 0.0135], ["C", 0.8323, 0.9994, 0.0126], ["C", 0.6683, 0.1686, 0.0152], ["C", 0.8358, 0.5048, 0.0127], ["C", 0.9996, 0.8321, 0.0123], ["C", 0.0001, 0.337, 0.0134], ["Si", 0.1666, 0.6668, 0.0542], ["Si", 0.3339, 0.0004, 0.053], ["Si", 0.1652, 0.1655, 0.0534], ["Si", 0.3333, 0.4993, 0.0532], ["Si", 0.4997, 0.8347, 0.0535], ["Si", 0.4993, 0.3325, 0.0542], ["Si", 0.6654, 0.6664, 0.0537], ["Si", 0.8334, 0.9998, 0.0534], ["Si", 0.6665, 0.1664, 0.0545], ["Si", 0.8346, 0.5013, 0.0535], ["Si", 0.0, 0.833, 0.0532], ["Si", 0.0002, 0.3344, 0.0536], ["C", 0.1667, 0.5, 0.0671], ["C", 0.3333, 0.8333, 0.0671], ["C", 0.1667, 1.0, 0.0671], ["C", 0.3333, 0.3333, 0.0671], ["C", 0.5, 0.6667, 0.0671], ["C", 0.5, 0.1667, 0.0671], ["C", 0.6667, 0.5, 0.0671], ["C", 0.8333, 0.8333, 0.0671], ["C", 0.6667, 1.0, 0.0671], ["C", 0.8333, 0.3333, 0.0671], ["C", 0.0, 0.6667, 0.0671], ["C", 0.0, 0.1667, 0.0671], ["Si", 0.1667, 0.5, 0.1076], ["Si", 0.3333, 0.8333, 0.1076], ["Si", 0.1667, 1.0, 0.1076], ["Si", 0.3333, 0.3333, 0.1076], ["Si", 0.5, 0.6667, 0.1076], ["Si", 0.5, 0.1667, 0.1076], ["Si", 0.6667, 0.5, 0.1076], ["Si", 0.8333, 0.8333, 0.1076], ["Si", 0.6667, 1.0, 0.1076], ["Si", 0.8333, 0.3333, 0.1076], ["Si", 0.0, 0.6667, 0.1076], ["Si", 0.0, 0.1667, 0.1076], ["C", 0.1667, 0.6667, 0.121], ["C", 0.3333, 0.0, 0.121], ["C", 0.1667, 0.1667, 0.121], ["C", 0.3333, 0.5, 0.121], ["C", 0.5, 0.8333, 0.121], ["C", 0.5, 0.3333, 0.121], ["C", 0.6667, 0.6667, 0.121], ["C", 0.8333, 0.0, 0.121], ["C", 0.6667, 0.1667, 0.121], ["C", 0.8333, 0.5, 0.121], ["C", 0.0, 0.8333, 0.121], ["C", 0.0, 0.3333, 0.121], ["Si", 0.1667, 0.6667, 0.1613], ["Si", 0.3333, 0.0, 0.1613], ["Si", 0.1667, 0.1667, 0.1613], ["Si", 0.3333, 0.5, 0.1613], ["Si", 0.5, 0.8333, 0.1613], ["Si", 0.5, 0.3333, 0.1613], ["Si", 0.6667, 0.6667, 0.1613], ["Si", 0.8333, 0.0, 0.1613], ["Si", 0.6667, 0.1667, 0.1613], ["Si", 0.8333, 0.5, 0.1613], ["Si", 0.0, 0.8333, 0.1613], ["Si", 0.0, 0.3333, 0.1613], ["C", 1.0, 0.5, 0.1747], ["C", 0.1667, 0.8333, 0.1747], ["C", 0.0, 0.0, 0.1747], ["C", 0.1667, 0.3333, 0.1747], ["C", 0.3333, 0.6667, 0.1747], ["C", 0.3333, 0.1667, 0.1747], ["C", 0.5, 0.5, 0.1747], ["C", 0.6667, 0.8333, 0.1747], ["C", 0.5, 1.0, 0.1747], ["C", 0.6667, 0.3333, 0.1747], ["C", 0.8333, 0.6667, 0.1747], ["C", 0.8333, 0.1667, 0.1747], ["Si", 1.0, 0.5, 0.2151], ["Si", 0.1667, 0.8333, 0.2151], ["Si", 0.0, 0.0, 0.2151], ["Si", 0.1667, 0.3333, 0.2151], ["Si", 0.3333, 0.6667, 0.2151], ["Si", 0.3333, 0.1667, 0.2151], ["Si", 0.5, 0.5, 0.2151], ["Si", 0.6667, 0.8333, 0.2151], ["Si", 0.5, 1.0, 0.2151], ["Si", 0.6667, 0.3333, 0.2151], ["Si", 0.8333, 0.6667, 0.2151], ["Si", 0.8333, 0.1667, 0.2151], ["C", 0.1667, 0.6667, 0.2286], ["C", 0.3333, 0.0, 0.2286], ["C", 0.1667, 0.1667, 0.2286], ["C", 0.3333, 0.5, 0.2286], ["C", 0.5, 0.8333, 0.2286], ["C", 0.5, 0.3333, 0.2286], ["C", 0.6667, 0.6667, 0.2286], ["C", 0.8333, 0.0, 0.2286], ["C", 0.6667, 0.1667, 0.2286], ["C", 0.8333, 0.5, 0.2286], ["C", 0.0, 0.8333, 0.2286], ["C", 0.0, 0.3333, 0.2286], ["H", 0.1667, 0.6667, 0.2514], ["H", 0.3333, 0.0, 0.2514], ["H", 0.1667, 0.1667, 0.2514], ["H", 0.3333, 0.5, 0.2514], ["H", 0.5, 0.8333, 0.2514], ["H", 0.5, 0.3333, 0.2514], ["H", 0.6667, 0.6667, 0.2514], ["H", 0.8333, 0.0, 0.2514], ["H", 0.6667, 0.1667, 0.2514], ["H", 0.8333, 0.5, 0.2514], ["H", 0.0, 0.8333, 0.2514], ["H", 0.0, 0.3333, 0.2514], ["O", 0.5671, 0.213, 0.8686], ["O", 0.8434, 0.5785, 0.6848], ["O", 0.0133, 0.5225, 0.7246], ["Si", 0.4576, 0.9171, 0.8018], ["Al", 0.431, 0.5251, 0.8953], ["Si", 0.3793, 0.6655, 0.7668], ["O", 0.9527, 0.8616, 0.671], ["N", 0.3421, 0.2184, 0.7596], ["Si", 0.2451, 0.3294, 0.7615], ["O", 0.0183, 0.5156, 0.6182], ["O", 0.7536, 0.2602, 0.9214], ["O", 0.3698, 0.8812, 0.8724], ["Al", 0.976, 0.5149, 0.6883], ["Al", 0.7288, 0.8479, 0.7477], ["N", 0.8795, 0.9058, 0.7726], ["O", 0.3207, 0.6707, 0.9661], ["O", 0.8546, 0.1922, 0.6214], ["Si", 0.7738, 0.5977, 0.8364], ["O", 0.3153, 0.4924, 0.7708], ["O", 0.3237, 0.1855, 0.9652], ["O", 0.5814, 0.6619, 0.9228], ["O", 0.3185, 0.3861, 0.9223], ["O", 0.4032, 0.0226, 0.6686], ["N", 0.5152, 0.4693, 0.9633], ["Si", 0.4959, 0.2655, 0.7368], ["O", 0.1943, 0.1044, 0.6664], ["O", 0.2361, 0.7111, 0.9182], ["Al", 0.3134, 0.1188, 0.801], ["Al", 0.9866, 0.8171, 0.7877], ["Al", 0.9786, 0.8364, 0.7108], ["O", 0.9174, 0.3458, 0.6718], ["O", 0.6547, 0.8156, 0.6213], ["O", 0.0706, 0.0172, 0.7217], ["Si", 0.6608, 0.5867, 0.9443], ["O", 0.0381, 0.5351, 0.9644], ["O", 0.8226, 0.1765, 0.9666], ["Si", 0.4995, 0.3365, 0.6314], ["Si", 0.1565, 0.6535, 0.6341], ["Al", 0.3914, 0.0308, 0.8552], ["N", 0.4653, 0.4106, 0.8718], ["O", 0.6787, 0.3279, 0.9676], ["O", 0.8401, 0.6674, 0.621], ["Si", 0.7581, 0.0904, 0.8107], ["Si", 0.8723, 0.6489, 0.9021], ["Al", 0.122, 0.2856, 0.9292], ["O", 0.6403, 0.8253, 0.9657], ["O", 0.4801, 0.9506, 0.7678], ["O", 0.4822, 0.8232, 0.6647], ["O", 0.0955, 0.2229, 0.7768], ["O", 0.368, 0.7274, 0.8031], ["N", 0.3853, 0.6474, 0.8769], ["O", 0.9432, 0.1091, 0.665], ["O", 0.4181, 0.2876, 0.8176], ["Si", 0.355, 0.1388, 0.6744], ["Si", 0.6334, 0.8339, 0.9313], ["O", 0.5439, 0.7283, 0.7579], ["O", 0.4722, 0.265, 0.9189], ["Si", 0.3743, 0.777, 0.896], ["O", 0.4894, 0.4746, 0.619], ["O", 0.52, 0.8682, 0.9164], ["O", 0.3618, 0.1618, 0.7099], ["O", 0.7013, 0.9927, 0.7343], ["Si", 0.1079, 0.6791, 0.7399], ["Si", 0.7285, 0.303, 0.8524], ["O", 0.0182, 0.0058, 0.6215], ["Si", 0.9577, 0.9584, 0.929], ["Si", 0.2196, 0.1512, 0.7287], ["Si", 0.8529, 0.1934, 0.6569], ["Al", 0.8166, 0.6806, 0.657], ["O", 0.3585, 0.1905, 0.6182], ["O", 0.7457, 0.1538, 0.7798], ["O", 0.2178, 0.3029, 0.7266], ["O", 0.1129, 0.7924, 0.7155], ["O", 0.5896, 0.1862, 0.7395], ["O", 0.8635, 0.3681, 0.8735], ["Si", 0.4461, 0.2549, 0.8842], ["Si", 0.9055, 0.3894, 0.9066], ["O", 0.8316, 0.6502, 0.8692], ["O", 0.1754, 0.8155, 0.9648], ["O", 0.7999, 0.6713, 0.9652], ["O", 0.6455, 0.3414, 0.6195], ["O", 0.3385, 0.4778, 0.8278], ["O", 0.9799, 0.971, 0.9639], ["Si", 0.0252, 0.0227, 0.6561], ["O", 0.4764, 0.3023, 0.6649], ["O", 0.3008, 0.6511, 0.6201], ["O", 0.7382, 0.4301, 0.8332], ["O", 0.0752, 0.1134, 0.9174], ["O", 0.6825, 0.0966, 0.665], ["O", 0.3067, 0.1085, 0.8738], ["O", 0.7412, 0.184, 0.8351], ["O", 0.1469, 0.3154, 0.9656], ["Si", 0.9986, 0.0567, 0.791], ["O", 0.5833, 0.4268, 0.7256], ["O", 0.2663, 0.6913, 0.7488], ["O", 0.1278, 0.635, 0.6669], ["O", 0.9557, 0.562, 0.9108], ["O", 0.0451, 0.7178, 0.7676], ["Al", 0.5726, 0.7363, 0.6538], ["O", 0.6148, 0.5797, 0.8292], ["Si", 0.6934, 0.1977, 0.9527], ["Si", 0.52, 0.9819, 0.6552], ["Al", 0.6876, 0.5797, 0.7042], ["O", 0.8943, 0.7031, 0.8156], ["O", 0.7969, 0.9357, 0.9211], ["Si", 0.4571, 0.4306, 0.8353], ["O", 0.1695, 0.8035, 0.6201], ["O", 0.5061, 0.9979, 0.6207], ["O", 0.9522, 0.8127, 0.9156], ["O", 0.792, 0.7494, 0.7231], ["O", 0.6087, 0.9335, 0.8147], ["O", 0.7169, 0.537, 0.9176], ["O", 0.5435, 0.0489, 0.9636], ["Al", 0.3728, 0.6429, 0.838], ["Si", 0.4016, 0.319, 0.9431], ["N", 0.1199, 0.0058, 0.8003], ["Si", 0.6356, 0.0704, 0.7533], ["Si", 0.1855, 0.679, 0.951], ["O", 0.9053, 0.0885, 0.8154], ["N", 0.6393, 0.6361, 0.6709], ["O", 0.0398, 0.3695, 0.9135], ["N", 0.3907, 0.0107, 0.8169]]}, "definitions": "The barrier for holes is the channel's valence edge less the insulator's, and that for electrons is the insulator's conduction edge less the channel's. By our own rule, the glass's valence edge passes over one filled level for every 20 anions, which in oxides usually puts it 0.2 to 0.7 eV under the highest, and with nitrogen can put it further. Its conduction edge passes over up to as many empty levels that are spread over fewer than ten atoms.", "run_times": ["r²SCAN and HSE06 on the channel's crystal (8 atoms): 8 s on 16 vCPUs (Intel Xeon).", "melt, quench and vibrations of the glass with PET-MAD, 6 runs (119 atoms): 1,341 to 2,160 s each on 4 vCPUs (AMD EPYC, Intel Xeon).", "r²SCAN relaxation of the glass in the DFT code, 6 runs (119 atoms): 107 to 405 s each on 16 vCPUs (AMD EPYC, Intel Xeon).", "levels of the glass in the DFT code, once with HSE06 and twice with dielectric-dependent PBE0, 6 runs (119 atoms): 224 to 442 s each on 16 vCPUs (AMD EPYC, Intel Xeon).", "melt and quench of the insulator on the channel with PET-MAD, 10 runs (290 atoms): 840 to 3,202 s each on 16 vCPUs (AMD EPYC, Intel Xeon).", "r²SCAN relaxation of the stack in the DFT code, 10 runs (386 atoms): 138 to 416 s each on 16 vCPUs (AMD EPYC, Intel Xeon)."]}